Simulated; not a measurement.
{"formula": "Tm2Mn12P7", "space_group": "P-6", "property": "relaxed structure and formation energy", "method": {"name": "r²SCAN", "program": "our DFT code", "known_error": "On magnetic metals in our tests, it missed measured formation enthalpies by 0.08 eV per atom and volumes by 2% on average. Its competing phases and elements may have used any of our builds. Put on one zero, their energies agreed within 0.13 meV per atom in nine of ten, but about one magnetic run in fifty ended in another state."}, "notes": ["A learned potential took the relaxation's first steps, and DFT finished it. No distortion of lower symmetry was looked for, except any that an order of spins or orbitals brings, so the crystal may be unstable against one.", "The hull is built from a list of measured and predicted phases of these elements, in the same method. Most of those were relaxed by a learned potential and then loosely by DFT, which in a few left the potential's cell as it was.", "The states at the Fermi level are averaged over about 0.1 eV.", "A label such as Tm1 counts that element's sites, in the structure's order.", "Our list of phases has no other structure of this formula, so none was compared.", "Tm is calculated as trivalent, with its 4f electrons held in the core, so their moment and levels are left out. Its PAW file is pslibrary's, regenerated with an added f projector that was set by agreement with VASP.", "Holding 4f in the core leaves false steps in formation energy from one lanthanide to the next. The energy above the hull mostly cancels these steps. A frozen 4f shell overstates the lanthanides' contraction.", "r²SCAN can give a metal moments that are too large, or that the real one lacks, and can choose the wrong order.", "r²SCAN's large moments on Mn made several metals' volumes over 5% too large in our tests."], "caution": "Some of these results are doubtful; see the notes after them.", "values": {"formation_energy_eV_per_atom": -0.768, "energy_above_hull_meV_per_atom": 0, "band_gap_eV": 0.0, "states_at_fermi_level_per_eV_per_atom": 0.55, "unenhanced_sommerfeld_coefficient_mJ_per_K2_per_mol_of_atoms": 1.29, "density_g_per_cm3": 6.93, "volume_Å3_per_atom": 13.85, "magnetic_order_without_4f_moments": "antiferromagnetic", "kind_of_order_is_decided_in_this_method": true, "net_moment_without_4f_moments_μB_per_formula_unit": 0.0, "dimensions_of_bonding": 3, "is_polar": false, "nearest_neighbours_Å": {"Mn–P": 2.3, "Tm–P": 2.84}, "neighbours": {"Tm1 and Tm2": "6 P at 2.84 to 2.85 Å, 12 Mn at 3.11 to 3.64 Å and 2 Tm at 3.64 Å [TmP₆ trigonal prism]", "Mn1 and Mn3": "4 P at 2.36 to 2.41 Å, 5 Mn at 2.64 to 2.87 Å and 3 Tm at 3.11 to 3.30 Å [MnP₄ tetrahedron, angles 98 to 114°]", "Mn2": "4 P (1 at 2.30, 2 at 2.39 and 1 at 2.42 Å), 7 Mn at 2.64 to 2.82 Å and 1 Tm at 3.26 Å [MnP₄ tetrahedron, angles 98 to 117°]", "Mn4": "5 P (1 at 2.53, 2 at 2.57 and 2 at 2.64 Å) and 7 Mn at 2.78 to 2.87 Å", "P1": "9 Mn (3 at 2.30 and 6 at 2.64 Å)", "P2": "7 Mn at 2.36 to 2.57 Å and 2 Tm at 2.85 Å", "P3": "7 Mn at 2.38 to 2.53 Å and 2 Tm at 2.84 Å"}, "lowest_mixture_of_other_formulas": [{"formula": "Mn2P", "space_group": "Pnma", "share_of_atoms": 0.714, "formation_energy_eV_per_atom": -0.553, "structure_is_by_analogy": true}, {"formula": "TmP", "space_group": "Fm-3m", "share_of_atoms": 0.191, "formation_energy_eV_per_atom": -1.869, "structure_is_from": "the Materials Project"}, {"formula": "Mn", "share_of_atoms": 0.095}], "energy_above_that_mixture_meV_per_atom": -16}, "structure": {"cell": {"a": 9.599, "c": 3.645}, "sites": [["Tm", "1a", 0, 0, 0], ["Tm", "1d", "1/3", "2/3", 0.5], ["Mn", "3j", 0.0991, 0.3822, 0], ["Mn", "3j", 0.391, 0.2183, 0], ["Mn", "3k", 0.0518, 0.7652, 0.5], ["Mn", "3k", 0.5345, 0.1038, 0.5], ["P", "1e", "2/3", "1/3", 0], ["P", "3j", 0.0849, 0.6208, 0], ["P", "3k", 0.2465, 0.0443, 0.5]], "relaxed_in": "r²SCAN", "before_relaxation": {"source": "a calculated one from the Materials Project", "space_group": "P-6", "cell": {"a": 9.258, "c": 3.581}, "sites": [["Tm", "1a", 0, 0, 0], ["Tm", "1d", "1/3", "2/3", 0.5], ["Mn", "3j", 0.0926, 0.3825, 0], ["Mn", "3j", 0.3896, 0.2134, 0], ["Mn", "3k", 0.0589, 0.7704, 0.5], ["Mn", "3k", 0.542, 0.1053, 0.5], ["P", "1e", "2/3", "1/3", 0], ["P", "3j", 0.0786, 0.6241, 0], ["P", "3k", 0.2572, 0.052, 0.5]]}}, "notes_on_the_results": {"notes": ["Through its 6 P, each Tm shares faces with 2 Tm, edges with 12 Mn, and corners with 18 Mn. Through their 4 P, Mn1 and Mn3 each share edges with 3 Tm and 5 Mn, and corners with 2 Tm and 14 Mn (Mn–P–Mn 98 to 141°). Through its 4 P, Mn2 shares edges with 1 Tm and 7 Mn, and corners with 4 Tm and 12 Mn (Mn–P–Mn 99 to 141°). Through its 5 P, Mn4 shares edges with 1 Tm and 11 Mn, and corners with 4 Tm and 12 Mn (Mn–P–Mn 111 to 138°).", "The formation energy is relative to hcp Tm (taken without spin, though weak 5d moments would lower that metal by about 25 meV per atom in r²SCAN with 4f frozen), antiferromagnetic δ-Mn (lower in r²SCAN than its usual form) and black P (measured enthalpies usually start from red P or else from white P, which lies higher).", "The Mn₂P in the mixture lies 18 meV per atom below a measured form, which is in space group P-62m (COD 1539073).", "The relaxed crystal is itself among the listed phases, one from the Materials Project, and the Materials Project or the COD lists a sample in its space group.", "A non-collinear magnetic order, of which none was calculated, is likely to be lower.", "In its magnetic order, a distortion strains the crystal by up to 0.3% and shifts atoms by up to 0.04 Å, which is averaged out in the structure that is given."]}, "run_times": {"relaxation_and_ground_state": ["The learned potential PET-OMat, first guess at the structure, which DFT may not use (21 atoms): 9 s on 4 vCPUs (AMD EPYC).", "Our DFT code, r²SCAN single point (21 atoms, 63 k-points, spin-polarised): 59 s on 4 vCPUs (AMD EPYC).", "Our DFT code, r²SCAN single point, 106 runs (spin-polarised): from 13 s to 3.2 min (both of those: 21 atoms, 176 k-points, light settings) on 16 vCPUs (AMD EPYC), summing to 72 min.", "Our DFT code, r²SCAN relaxation, 8 runs (spin-polarised): from 23 s (21 atoms, 160 k-points, 2 steps) to 2.5 min (21 atoms, 176 k-points, 8 steps) on 16 vCPUs (AMD EPYC), summing to 11 min.", "Our DFT code, r²SCAN single point with band energies (42 atoms, 160 k-points, bands at 140 k-points, spin-polarised): 5.4 min on 16 vCPUs (AMD EPYC).", "Together these used 24 vCPU-hours."]}}